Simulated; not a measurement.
{"material": "amorphous SiO₂/largely crystalline HfO₂ with an oxide layer of 75% Mo and 25% Ba", "family": "dipole layers between amorphous silica and largely crystalline hafnia", "design": {"dopant": "Mo", "codopant": "Ba", "share": 25}, "added_cations_1e14_per_cm2": {"Ba": 1.81, "Mo": 5.44}, "method": "Learned potentials made this structure. NEP89 quenched the two films, and PET-MAD relaxed them, and then, with every mass set to 25 u, melted the middle of the stack at 5000 K, held it at 3200 K for 4.5 ps, cooled it to 1400 K in 9 ps and then to 100 K, and relaxed it. r²SCAN at 500 eV (PAW, Γ point, dipole correction) then relaxed it for up to 12 steps, towards 0.12 eV/Å. Atoms tagged 0 stayed where the potentials put them, and those tagged 2 moved as one body. The undoped stacks' and crystalline oxides' values were calculated beforehand in the DFT code, with the same PAW files. A threshold shift is the vacuum step of a blank, which is the same stack with a layer of HfO₂, less this stack's.", "check_against_measurements": "This method missed its check: for six elements, differences between mean shifts were 0.32 V off, where 0.25 was allowed and predicting no change gives 0.44. That supports a large change's direction, and not its size. The other quantities are unchecked. No measured shift was compared for Ba. No measured shift was compared for Mo.", "limits": "There is no silicon channel, gate metal or fixed charge, and the layer was put at the interface by hand. The potentials have no explicit long-range electrostatics. PET-MAD's energies favour large dipoles more than r²SCAN's do, so it probably exaggerates differences between layers. The slab's free faces can set its gap. The melt's height is fixed by an assumed volume for each oxide, which the added thickness mostly repeats.", "note": "This is one small glass. Its step scatters from glass to glass by 0.6 to 1.2 V, depending on the layer, so only the mean of many is a prediction. A state's shares are as the DFT code divides it among the atoms, and another division would give other shares.", "zero_of_the_shifts": "The blank only adds HfO₂ to HfO₂, which should shift nothing, yet its vacuum step lies 0.26 ± 0.05 V from that of the stack with no layer, for an unknown cause. So the zero of these shifts is unsure by about that much, and those from the blank were mostly more negative than the measured ones.", "threshold_shift_of_all_cells_V": {"mean": -0.727, "standard_error": 0.089, "cells": 125, "mean_from_the_stack_with_no_layer": -0.458}, "r2SCAN": {"vacuum_step_hafnia_less_silica_eV": -0.557, "slab_gap_eV": 2.416, "highest_filled_state_shares": {"Si": 0.0, "O": 0.94, "Hf": 0.05, "Mo": 0.01, "Ba": 0.0}, "lowest_empty_state_shares": {"Si": 0.0, "O": 0.36, "Hf": 0.05, "Mo": 0.59, "Ba": 0.0}, "threshold_shift_V": -0.987, "largest_force_left_eV_per_angstrom": 0.109, "dopants": {"Ba": {"effective_coordination_number": 6.96, "oxygen_bond_angstrom": 2.785, "share_of_its_oxygens_on_Si": 0.13, "share_of_its_oxygens_on_Hf": 0.47}, "Mo": {"effective_coordination_number": 4.16, "oxygen_bond_angstrom": 1.806, "share_of_its_oxygens_on_Si": 0.08, "share_of_its_oxygens_on_Hf": 0.46}}, "Si_O_Si_bridges": 47, "oxygens_on_one_Si": 2, "O_O_bonds": 0}, "structure_from_the_learned_potentials": {"cell_angstrom": [10.5, 10.5, 31.0], "elements": "Si O Si Si Si O O O O Si O O Si O O O O O Si O O Si O O Si Si O Si O Si O O O O Si O O Si O Si O O O Si Si O Si Si Si O Si O O O Si O O O O O O O O Si O O O O O Si O O Hf O Hf O O O O O O Hf O O O Hf Hf O Hf O O Hf Hf Hf O O Hf O Hf O O Hf Hf Hf O Hf O O O Hf O O Hf Hf Hf O O O O O O Hf O O Hf O O O O O O O O O O Hf O O Hf Hf O O O O O Mo O Ba Mo O O Mo O O O O O O O O O O O Mo Ba O O O O Mo O Mo", "tags": "0000100111000100000111001101100111011011100001101100001110011011110010002212121222122121222221112111211221222211221221211221112222211111121111111111111111111111111111111111", "positions_angstrom": [[8.664, 9.329, 6.488], [10.185, 8.838, 6.428], [7.684, 6.596, 6.342], [7.259, 2.282, 8.768], [7.802, 9.009, 11.897], [2.057, 10.131, 6.41], [5.978, 1.662, 7.974], [2.734, 5.558, 11.562], [4.484, 7.435, 12.175], [2.822, 2.391, 9.302], [9.453, 3.037, 5.495], [3.985, 9.291, 7.885], [4.941, 5.082, 6.515], [10.048, 10.224, 9.776], [10.035, 4.465, 7.744], [1.264, 8.725, 8.473], [8.048, 9.364, 8.009], [1.68, 3.224, 8.541], [7.469, 8.053, 8.808], [3.64, 9.837, 12.808], [3.577, 7.307, 9.734], [2.03, 9.928, 12.578], [6.226, 5.941, 5.998], [8.746, 0.332, 5.878], [5.287, 4.37, 9.428], [3.991, 6.409, 11.034], [8.416, 2.32, 7.652], [9.165, 0.759, 10.672], [4.177, 3.209, 9.56], [5.539, 1.998, 6.428], [4.389, 0.881, 6.158], [0.328, 6.095, 12.532], [10.328, 7.632, 10.471], [7.871, 1.39, 9.95], [3.386, 0.126, 7.199], [2.296, 1.973, 10.756], [0.559, 4.88, 10.216], [2.026, 5.938, 6.362], [8.539, 10.441, 11.912], [4.815, 9.019, 12.034], [6.768, 3.708, 9.364], [6.88, 1.986, 5.505], [7.811, 8.13, 5.74], [4.512, 8.522, 9.186], [0.859, 4.606, 8.658], [10.173, 1.917, 11.17], [1.124, 2.11, 11.837], [1.22, 8.806, 6.852], [1.233, 5.041, 11.675], [5.185, 5.39, 10.668], [9.922, 4.499, 6.115], [8.8, 5.603, 5.72], [1.813, 5.718, 7.963], [5.887, 7.891, 8.667], [9.594, 6.893, 11.746], [1.216, 3.617, 12.483], [6.338, 9.201, 12.566], [4.932, 5.23, 8.118], [3.539, 5.602, 5.896], [1.679, 9.414, 11.071], [1.473, 0.937, 12.899], [0.9, 5.006, 5.599], [4.778, 9.487, 10.47], [0.587, 8.981, 9.927], [7.703, 8.347, 10.392], [8.851, 8.022, 12.667], [4.967, 3.49, 6.204], [1.839, 7.519, 6.109], [1.182, 9.017, 13.635], [8.409, 1.913, 6.081], [7.998, 6.759, 7.956], [3.024, 1.074, 8.442], [6.191, 5.23, 23.979], [7.302, 3.48, 23.689], [4.485, 10.444, 21.362], [10.024, 10.477, 23.491], [0.695, 1.658, 21.876], [7.633, 1.731, 25.503], [2.566, 2.183, 18.567], [4.824, 1.727, 25.455], [10.023, 3.473, 23.487], [3.526, 10.477, 25.078], [0.204, 6.493, 19.743], [2.054, 10.476, 23.686], [7.304, 10.482, 23.69], [1.834, 8.773, 20.013], [0.939, 1.727, 23.968], [8.656, 5.176, 21.558], [0.941, 8.727, 23.971], [2.382, 8.728, 25.501], [2.382, 1.73, 25.494], [8.779, 3.477, 25.076], [0.941, 5.226, 23.969], [9.772, 3.532, 21.415], [1.795, 5.029, 17.961], [9.601, 5.388, 17.416], [6.192, 8.731, 23.977], [9.52, 0.204, 15.053], [9.572, 6.878, 21.408], [3.452, 8.682, 21.594], [4.775, 10.48, 23.495], [1.778, 5.288, 20.026], [8.468, 3.815, 17.798], [8.778, 10.479, 25.078], [7.635, 5.228, 25.505], [7.203, 8.872, 20.275], [10.076, 1.728, 25.448], [4.825, 5.228, 25.454], [2.053, 6.977, 23.687], [6.188, 1.73, 23.978], [8.622, 1.783, 21.668], [0.683, 8.557, 18.432], [3.527, 6.976, 25.079], [3.524, 3.477, 25.078], [9.761, 0.04, 21.414], [10.022, 6.976, 23.487], [4.825, 8.727, 25.451], [3.347, 1.938, 21.254], [2.382, 5.227, 25.5], [5.86, 10.487, 19.887], [2.211, 6.891, 16.024], [8.781, 6.977, 25.079], [7.635, 8.733, 25.505], [0.632, 8.771, 21.641], [9.696, 7.317, 18.033], [8.687, 3.237, 19.647], [4.774, 6.978, 23.494], [10.077, 5.225, 25.444], [4.774, 3.477, 23.496], [2.054, 3.479, 23.683], [10.077, 8.722, 25.447], [9.247, 2.604, 16.404], [8.385, 10.48, 19.892], [5.9, 8.667, 21.808], [5.91, 1.708, 21.865], [4.486, 6.93, 21.284], [0.711, 5.258, 21.848], [7.303, 6.981, 23.694], [7.205, 1.695, 20.135], [4.855, 3.587, 21.387], [0.59, 0.394, 19.776], [8.578, 8.76, 21.769], [5.735, 3.072, 19.702], [0.922, 3.363, 20.063], [1.461, 10.168, 16.229], [7.898, 4.715, 13.081], [8.47, 7.446, 19.631], [4.844, 2.598, 17.266], [1.894, 1.655, 20.072], [5.727, 7.277, 19.512], [4.824, 6.968, 16.57], [3.092, 5.664, 16.871], [10.068, 8.038, 16.001], [6.261, 4.233, 13.161], [2.999, 10.434, 19.895], [4.385, 5.233, 18.261], [8.297, 9.947, 17.244], [7.34, 1.881, 17.914], [7.438, 7.281, 17.365], [8.473, 5.739, 11.513], [6.71, 0.99, 15.481], [3.275, 4.341, 15.746], [6.73, 4.761, 17.452], [8.144, 0.943, 16.418], [0.188, 4.58, 15.077], [2.88, 7.048, 19.817], [8.33, 5.664, 14.484], [3.425, 5.018, 21.178], [8.966, 3.355, 13.284], [5.968, 6.436, 17.807], [5.825, 5.308, 21.85], [0.303, 9.459, 15.241]]}, "structure_after_r2SCAN": {"cell_angstrom": [10.5, 10.5, 31.0], "elements": "Si O Si Si Si O O O O Si O O Si O O O O O Si O O Si O O Si Si O Si O Si O O O O Si O O Si O Si O O O Si Si O Si Si Si O Si O O O Si O O O O O O O O Si O O O O O Si O O Hf O Hf O O O O O O Hf O O O Hf Hf O Hf O O Hf Hf Hf O O Hf O Hf O O Hf Hf Hf O Hf O O O Hf O O Hf Hf Hf O O O O O O Hf O O Hf O O O O O O O O O O Hf O O Hf Hf O O O O O Mo O Ba Mo O O Mo O O O O O O O O O O O Mo Ba O O O O Mo O Mo", "tags": "0000100111000100000111001101100111011011100001101100001110011011110010002212121222122121222221112111211221222211221221211221112222211111121111111111111111111111111111111111", "positions_angstrom": [[8.664, 9.329, 6.488], [10.185, 8.838, 6.428], [7.684, 6.596, 6.342], [7.259, 2.282, 8.768], [7.806, 8.992, 11.894], [2.057, 10.131, 6.41], [5.978, 1.662, 7.974], [2.709, 5.573, 11.562], [4.464, 7.444, 12.168], [2.821, 2.389, 9.308], [9.453, 3.037, 5.495], [3.985, 9.291, 7.885], [4.941, 5.082, 6.515], [10.04, 10.208, 9.752], [10.035, 4.465, 7.744], [1.264, 8.725, 8.473], [8.048, 9.364, 8.009], [1.68, 3.224, 8.541], [7.469, 8.053, 8.808], [3.636, 9.847, 12.803], [3.565, 7.314, 9.726], [2.021, 9.895, 12.578], [6.226, 5.941, 5.998], [8.746, 0.332, 5.878], [5.28, 4.371, 9.433], [3.967, 6.418, 11.031], [8.416, 2.32, 7.652], [9.172, 0.744, 10.662], [4.174, 3.208, 9.551], [5.539, 1.998, 6.428], [4.389, 0.881, 6.158], [0.277, 6.058, 12.523], [10.331, 7.622, 10.461], [7.876, 1.386, 9.947], [3.386, 0.126, 7.199], [2.31, 1.958, 10.759], [0.56, 4.871, 10.213], [2.026, 5.938, 6.362], [8.564, 10.414, 11.904], [4.812, 9.027, 12.033], [6.764, 3.711, 9.355], [6.88, 1.986, 5.505], [7.811, 8.13, 5.74], [4.512, 8.522, 9.186], [0.859, 4.606, 8.658], [10.198, 1.894, 11.134], [1.134, 2.086, 11.837], [1.22, 8.806, 6.852], [1.219, 5.022, 11.684], [5.164, 5.404, 10.66], [9.922, 4.499, 6.115], [8.8, 5.603, 5.72], [1.813, 5.718, 7.963], [5.887, 7.891, 8.667], [9.571, 6.86, 11.707], [1.228, 3.594, 12.477], [6.339, 9.194, 12.552], [4.932, 5.23, 8.118], [3.539, 5.602, 5.896], [1.682, 9.411, 11.057], [1.459, 0.901, 12.892], [0.9, 5.006, 5.599], [4.777, 9.489, 10.466], [0.585, 8.974, 9.926], [7.708, 8.342, 10.385], [8.83, 7.971, 12.649], [4.967, 3.49, 6.204], [1.839, 7.519, 6.109], [1.213, 8.926, 13.603], [8.409, 1.913, 6.081], [7.998, 6.759, 7.956], [3.024, 1.074, 8.442], [5.949, 5.062, 23.898], [7.06, 3.312, 23.607], [4.275, 10.276, 21.283], [9.782, 10.31, 23.41], [0.475, 1.505, 21.782], [7.391, 1.563, 25.421], [2.311, 2.049, 18.497], [4.582, 1.56, 25.373], [9.781, 3.305, 23.406], [3.284, 10.31, 24.996], [-0.139, 6.173, 19.608], [1.812, 10.309, 23.604], [7.062, 10.315, 23.608], [1.628, 8.664, 19.969], [0.697, 1.56, 23.887], [8.405, 5.0, 21.535], [0.699, 8.56, 23.889], [2.14, 8.561, 25.419], [2.139, 1.562, 25.413], [8.536, 3.31, 24.994], [0.698, 5.058, 23.888], [9.543, 3.376, 21.33], [1.553, 4.992, 17.769], [9.285, 5.191, 17.319], [5.949, 8.564, 23.896], [9.73, -0.036, 15.245], [9.337, 6.676, 21.327], [3.211, 8.53, 21.516], [4.533, 10.313, 23.414], [1.531, 5.126, 19.863], [8.221, 3.594, 17.708], [8.536, 10.312, 24.996], [7.393, 5.061, 25.424], [6.978, 8.693, 20.213], [9.834, 1.561, 25.366], [4.583, 5.061, 25.372], [1.811, 6.81, 23.606], [5.946, 1.563, 23.897], [8.403, 1.617, 21.593], [0.42, 8.32, 18.441], [3.285, 6.809, 24.998], [3.282, 3.31, 24.997], [9.538, -0.14, 21.337], [9.779, 6.809, 23.406], [4.582, 8.56, 25.369], [3.112, 1.777, 21.191], [2.14, 5.06, 25.418], [5.643, 10.311, 19.803], [2.073, 6.628, 15.675], [8.538, 6.81, 24.997], [7.392, 8.566, 25.423], [0.402, 8.598, 21.57], [9.431, 7.134, 17.962], [8.435, 3.081, 19.571], [4.531, 6.81, 23.413], [9.834, 5.058, 25.363], [4.531, 3.31, 23.414], [1.812, 3.312, 23.601], [9.834, 8.555, 25.365], [9.102, 2.375, 16.377], [8.167, 10.305, 19.831], [5.652, 8.498, 21.725], [5.681, 1.527, 21.781], [4.219, 6.744, 21.21], [0.483, 5.111, 21.746], [7.061, 6.814, 23.613], [6.987, 1.512, 20.079], [4.619, 3.423, 21.308], [0.408, 0.188, 19.716], [8.345, 8.588, 21.698], [5.506, 2.879, 19.623], [0.691, 3.198, 19.975], [1.635, 9.657, 16.325], [7.844, 4.571, 12.861], [8.201, 7.26, 19.564], [4.608, 2.376, 17.251], [1.674, 1.504, 20.016], [5.461, 7.065, 19.442], [4.572, 6.777, 16.497], [2.922, 5.488, 16.68], [10.04, 7.702, 15.925], [6.282, 3.894, 12.757], [2.818, 10.299, 19.807], [4.124, 5.022, 18.168], [8.33, 9.627, 17.265], [7.148, 1.598, 17.822], [7.163, 7.058, 17.298], [8.464, 5.717, 11.391], [6.869, 0.536, 15.334], [3.135, 4.085, 15.674], [6.473, 4.532, 17.37], [8.133, 0.647, 16.46], [-0.028, 4.54, 15.081], [2.602, 6.888, 19.776], [8.033, 5.51, 14.314], [3.186, 4.809, 21.026], [9.025, 3.322, 13.135], [5.705, 6.207, 17.753], [5.569, 5.145, 21.761], [0.407, 9.13, 15.301]]}, "run_times": ["melt and quench of 2 cells with the learned potential PET-MAD, 64 runs (172 atoms): 2,215 to 5,011 s each on 4 vCPUs (AMD EPYC, Intel Xeon).", "r²SCAN relaxation, 128 runs (172 atoms): 112 to 2,247 s each on 16 vCPUs (AMD EPYC, Intel Xeon).", "HSE06 single point, 4 runs (172 atoms): 556 to 752 s each on 16 vCPUs (AMD EPYC, Intel Xeon)."]}